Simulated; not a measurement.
{"series": "Ions by the loss of PF3 from Cu(PF3)X, in the gas", "what_changes": "the ligand X", "about": "These values are gathered from the members' own records, and the series may have further members that aren't given here. A pair of members is compared in the methods that have both. The methods disagree on it if two put it in opposite orders, each by more than any stated margin, and it's otherwise too close to tell if one is within that margin. Signs are counted likewise. A percentage is null where the mean size is within the margin. Agreement between methods doesn't show that they're right.", "quantities": [{"quantity": "the threshold at 0 K of dissociative attachment, with the electron on what is lost, in eV", "methods_and_checks": ["A threshold is the least energy that an electron has to bring for the parts at rest, with no barrier or resonance calculated, and a negative one means that the step gives out energy. Single points in PySCF, in a triple-zeta basis with diffuse functions (quadruple zeta for CCSD(T)), on ωB97X-D3(BJ) structures, with a shared spin–orbit shift and, unless the value is vertical, zero-point energy. A member may never have been made. Each ion has the lowest form that any start reached. Other isomers weren't searched for, and may lie lower. Thresholds of attachment aren't checked against measurements."], "members": [{"member": "e⁻ + CuCp(PF3) → CuCp + PF3⁻ (X = Cp)", "ωB97M-V": 2.09, "PBE0-D3(BJ)": 2.15, "r²SCAN-D4": 2.56, "B2GP-PLYP-D3(BJ)": 2.43}, {"member": "e⁻ + CuCl(PF3) → CuCl + PF3⁻ (X = Cl)", "note": "ωB97M-V is 0.37 eV from CCSD(T) for this value, so the main value is unsure.", "ωB97M-V": 1.81, "PBE0-D3(BJ)": 1.82, "r²SCAN-D4": 2.15, "B2GP-PLYP-D3(BJ)": 2.07, "CCSD(T)": 2.19}, {"member": "e⁻ + Cu(acac)(PF3) → Cu(acac) + PF3⁻ (X = acac, acetylacetonato)", "ωB97M-V": 1.68, "PBE0-D3(BJ)": 1.69, "r²SCAN-D4": 1.99, "B2GP-PLYP-D3(BJ)": 1.93}, {"member": "e⁻ + Cu(nacnac)(PF3) → Cu(nacnac) + PF3⁻ (X = nacnac, N,N'-dimethyl-2,4-pentanediiminato)", "ωB97M-V": 1.54, "PBE0-D3(BJ)": 1.53, "r²SCAN-D4": 1.78, "B2GP-PLYP-D3(BJ)": 1.78}], "agreement": {"margin": 0.05, "all methods": {"on_each_member's_sign": {"agree": 4, "disagree": 0}, "on_each_pair's_order": {"agree": 6, "disagree": 0}}, "PBE0-D3(BJ) against ωB97M-V": {"on_each_member's_sign": {"agree": 4, "disagree": 0}, "on_each_pair's_order": {"agree": 6, "disagree": 0}, "mean_difference": 0.0175, "mean_absolute_difference_as_percent_of_the_mean_size": 1.3, "mean_absolute_difference_in_changes_between_members_as_percent_of_their_mean_size": 11.8}, "r²SCAN-D4 against ωB97M-V": {"on_each_member's_sign": {"agree": 4, "disagree": 0}, "on_each_pair's_order": {"agree": 6, "disagree": 0}, "mean_difference": 0.34, "mean_absolute_difference_as_percent_of_the_mean_size": 19.1, "mean_absolute_difference_in_changes_between_members_as_percent_of_their_mean_size": 40.4}, "B2GP-PLYP-D3(BJ) against ωB97M-V": {"on_each_member's_sign": {"agree": 4, "disagree": 0}, "on_each_pair's_order": {"agree": 6, "disagree": 0}, "mean_difference": 0.273, "mean_absolute_difference_as_percent_of_the_mean_size": 15.3, "mean_absolute_difference_in_changes_between_members_as_percent_of_their_mean_size": 17.4}}}, {"quantity": "the threshold at 0 K of dissociative ionisation, in eV", "methods_and_checks": ["A threshold is the least energy that an electron has to bring for the parts at rest, with no barrier or resonance calculated, and a negative one means that the step gives out energy. Single points in PySCF, in a triple-zeta basis with diffuse functions (quadruple zeta for CCSD(T)), on ωB97X-D3(BJ) structures, with a shared spin–orbit shift and, unless the value is vertical, zero-point energy. A member may never have been made. Each ion has the lowest form that any start reached. Other isomers weren't searched for, and may lie lower. The check that follows covers only the members that are marked as within it. On 16 measured thresholds of dissociative ionisation (of halomethanes, three hydrides and three carbonyls), ωB97M-V is off by a mean of 0.25 eV (2.1%), which passes the limit of 3% that was set beforehand, as do its trends."], "members": [{"member": "e⁻ + CuCp(PF3) → CuCp⁺ + PF3 + 2 e⁻ (X = Cp)", "ωB97M-V": 9.24, "PBE0-D3(BJ)": 9.38, "r²SCAN-D4": 9.73, "B2GP-PLYP-D3(BJ)": 9.69}, {"member": "e⁻ + CuCl(PF3) → CuCl⁺ + PF3 + 2 e⁻ (X = Cl)", "note": "ωB97M-V is 0.38 eV from CCSD(T) for this value, so the main value is unsure.", "ωB97M-V": 11.5, "PBE0-D3(BJ)": 11.56, "r²SCAN-D4": 11.81, "B2GP-PLYP-D3(BJ)": 11.85, "CCSD(T)": 11.88}, {"member": "e⁻ + Cu(acac)(PF3) → Cu(acac)⁺ + PF3 + 2 e⁻ (X = acac, acetylacetonato)", "note": "The double hybrid lies 0.91 eV outside the other functionals' range for this value. Either side may be wrong, as where one determinant describes a species badly.", "ωB97M-V": 9.06, "PBE0-D3(BJ)": 8.96, "r²SCAN-D4": 9.08, "B2GP-PLYP-D3(BJ)": 9.99}, {"member": "e⁻ + Cu(nacnac)(PF3) → Cu(nacnac)⁺ + PF3 + 2 e⁻ (X = nacnac, N,N'-dimethyl-2,4-pentanediiminato)", "note": "In the reference determinant of B2GP-PLYP-D3(BJ), Cu(nacnac)⁺ is a mixture of spins (⟨S²⟩ is 0.91, against 0.75 for a pure doublet), which makes B2GP-PLYP-D3(BJ) less sure.", "ωB97M-V": 7.83, "PBE0-D3(BJ)": 7.94, "r²SCAN-D4": 8.27, "B2GP-PLYP-D3(BJ)": 8.31}], "agreement": {"margin": 0.05, "all methods": {"on_each_member's_sign": {"agree": 4, "disagree": 0}, "on_each_pair's_order": {"agree": 5, "disagree": 1}}, "PBE0-D3(BJ) against ωB97M-V": {"on_each_member's_sign": {"agree": 4, "disagree": 0}, "on_each_pair's_order": {"agree": 6, "disagree": 0}, "mean_difference": 0.0525, "mean_absolute_difference_as_percent_of_the_mean_size": 1.1, "mean_absolute_difference_in_changes_between_members_as_percent_of_their_mean_size": 6.9}, "r²SCAN-D4 against ωB97M-V": {"on_each_member's_sign": {"agree": 4, "disagree": 0}, "on_each_pair's_order": {"agree": 6, "disagree": 0}, "mean_difference": 0.315, "mean_absolute_difference_as_percent_of_the_mean_size": 3.3, "mean_absolute_difference_in_changes_between_members_as_percent_of_their_mean_size": 13.8}, "B2GP-PLYP-D3(BJ) against ωB97M-V": {"on_each_member's_sign": {"agree": 4, "disagree": 0}, "on_each_pair's_order": {"agree": 5, "disagree": 1}, "mean_difference": 0.552, "mean_absolute_difference_as_percent_of_the_mean_size": 5.9, "mean_absolute_difference_in_changes_between_members_as_percent_of_their_mean_size": 15.8}}}, {"quantity": "the threshold at 0 K of dissociative attachment, with the electron on what remains, in eV", "methods_and_checks": ["A threshold is the least energy that an electron has to bring for the parts at rest, with no barrier or resonance calculated, and a negative one means that the step gives out energy. Single points in PySCF, in a triple-zeta basis with diffuse functions (quadruple zeta for CCSD(T)), on ωB97X-D3(BJ) structures, with a shared spin–orbit shift and, unless the value is vertical, zero-point energy. A member may never have been made. Each ion has the lowest form that any start reached. Other isomers weren't searched for, and may lie lower. Thresholds of attachment aren't checked against measurements."], "members": [{"member": "e⁻ + CuCp(PF3) → CuCp⁻ + PF3 (X = Cp)", "note": "CuCp⁻ keeps 1 imaginary mode, of up to 67i cm⁻¹, which pushing the atoms that way didn't remove.", "ωB97M-V": 1.0, "PBE0-D3(BJ)": 1.07, "r²SCAN-D4": 1.33, "B2GP-PLYP-D3(BJ)": 1.3}, {"member": "e⁻ + CuCl(PF3) → CuCl⁻ + PF3 (X = Cl)", "ωB97M-V": 0.17, "PBE0-D3(BJ)": 0.22, "r²SCAN-D4": 0.42, "B2GP-PLYP-D3(BJ)": 0.4, "CCSD(T)": 0.41}, {"member": "e⁻ + Cu(acac)(PF3) → Cu(acac)⁻ + PF3 (X = acac, acetylacetonato)", "ωB97M-V": 1.03, "PBE0-D3(BJ)": 1.07, "r²SCAN-D4": 1.31, "B2GP-PLYP-D3(BJ)": 1.32}], "agreement": {"margin": 0.05, "all methods": {"on_each_member's_sign": {"agree": 3, "disagree": 0}, "on_each_pair's_order": {"agree": 2, "disagree": 0, "too_close_to_tell": 1}}, "PBE0-D3(BJ) against ωB97M-V": {"on_each_member's_sign": {"agree": 3, "disagree": 0}, "on_each_pair's_order": {"agree": 2, "disagree": 0, "too_close_to_tell": 1}, "mean_difference": 0.0533, "mean_absolute_difference_as_percent_of_the_mean_size": 7.3, "mean_absolute_difference_in_changes_between_members_as_percent_of_their_mean_size": 3.5}, "r²SCAN-D4 against ωB97M-V": {"on_each_member's_sign": {"agree": 3, "disagree": 0}, "on_each_pair's_order": {"agree": 2, "disagree": 0, "too_close_to_tell": 1}, "mean_difference": 0.287, "mean_absolute_difference_as_percent_of_the_mean_size": 39.1, "mean_absolute_difference_in_changes_between_members_as_percent_of_their_mean_size": 9.3}, "B2GP-PLYP-D3(BJ) against ωB97M-V": {"on_each_member's_sign": {"agree": 3, "disagree": 0}, "on_each_pair's_order": {"agree": 2, "disagree": 0, "too_close_to_tell": 1}, "mean_difference": 0.273, "mean_absolute_difference_as_percent_of_the_mean_size": 37.3, "mean_absolute_difference_in_changes_between_members_as_percent_of_their_mean_size": 8.1}}}]}